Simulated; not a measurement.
{"formula": "Rb2BiSbO4", "space_group": "C2", "property": "orbital make-up of the electronic states", "method": {"name": "r²SCAN, with Löwdin's projections of the states", "program": "our DFT code", "known_error": "In our tests on 61 crystals, our DFT code and VASP agreed within 0.05 eV on a centre and 1 point on a share nine times in ten, but another choice of orbitals often changes a share by 10 to 60% of itself, and typically moves a centre by 0.1 eV, or by 0.3 for an early metal's d and 0.7 for a metal's p."}, "notes": ["Our DFT code projects the states on free atoms' orbitals, made orthogonal by Löwdin's method, and our own script averages over energy, so counts and shares are approximate.", "A shell's centre is the mean energy of the middle 80% of its filled states, over all its element's atoms, and its marks are the means around their 10% and 90% points. Its count includes its share of the bonds, so a formally empty shell has one too.", "What a shell has below the lowest energy that is counted, as in the 2s bands of N, O and F, is left out, so its count can be short.", "Energies are from the valence-band top, and states are counted down to −12 eV, or −17 for Rb 4p, Bi 6s and Sb 5s. A shell may have gaps between its marks, so its centre is a mean and needn't be a level. Weight in a distant band can pull a mark far out, and the centre too.", "The shares of the highest filled and the lowest empty state are means over any states that are degenerate with them. Those within 0.3 eV can differ, since a flatter band nearby can outweigh that state.", "The rest of the states lies in shells that aren't named, such as most elements' outer s, or in no orbital, as between the atoms. Most metals' empty p shells aren't projected on, so their neighbours' counts and shares take in part of that weight.", "These states are calculated without spin–orbit coupling, which would split Bi 6p, Rb 4p and Sb 5p."], "structure": {"cell": {"a": 8.075, "b": 8.71, "c": 5.793, "beta": 123.8}, "sites": [["Rb", "2a", 0, 0, 0], ["Rb", "2b", 0, 0.2743, 0.5], ["Bi", "2a", 0, 0.5456, 0], ["Sb", "2b", 0, 0.734, 0.5], ["O", "4c", 0.1779, 0.5929, 0.4718], ["O", "4c", 0.1781, 0.6985, 0.9531]], "relaxed_in": "r²SCAN", "starting_structure": "a calculated one from the Open Quantum Materials Database"}, "values": {"filled_shells": {"Rb 4p": {"electrons_per_atom": 6.0, "centre_eV": -10.17, "lower_mark_eV": -10.5, "upper_mark_eV": -9.9}, "Bi 6s": {"electrons_per_atom": 1.6, "centre_eV": -8.87, "lower_mark_eV": -10.1, "upper_mark_eV": -2.7}, "Bi 6p": {"electrons_per_atom": 1.6, "centre_eV": -3.29, "lower_mark_eV": -5.0, "upper_mark_eV": -1.1}, "Sb 5s": {"electrons_per_atom": 1.4, "centre_eV": -6.37, "lower_mark_eV": -8.9, "upper_mark_eV": -0.4}, "Sb 5p": {"electrons_per_atom": 1.7, "centre_eV": -3.13, "lower_mark_eV": -4.7, "upper_mark_eV": -0.4}, "O 2p": {"electrons_per_atom": 5.1, "centre_eV": -2.4, "lower_mark_eV": -5.2, "upper_mark_eV": -1.0}}, "shares_within_0.3_eV_of_the_valence_band_top_percent": {"O 2p": 60, "Sb 5p": 14, "Sb 5s": 11, "Bi 6p": 6, "Bi 6s": 3, "the rest": 6}, "shares_within_0.3_eV_of_the_conduction_band_bottom_percent": {"Bi 6p": 41, "Sb 5p": 28, "O 2p": 10, "Bi 6s": 1, "the rest": 20}, "shares_of_the_highest_filled_state_percent": {"O 2p": 59, "Sb 5p": 16, "Sb 5s": 11, "Bi 6p": 7, "Bi 6s": 2, "the rest": 5}, "shares_of_the_lowest_empty_state_percent": {"Bi 6p": 44, "Sb 5p": 30, "O 2p": 8, "the rest": 18}}, "ground_state": {"method": "r²SCAN", "program": "our DFT code", "energy_above_hull_meV_per_atom": 7, "magnetic_order": "none"}, "notes_on_the_results": {"notes": ["The highest energy at which Rb 4p holds most of the states is −9.82 eV, and the next band begins 0.05 eV above that.", "The remaining notes are on the crystal's structure and ground state.", "Without spin–orbit coupling, a wide gap in r²SCAN of an oxide of Bi is typically within about 10% of the measured edge of absorption."]}, "run_times": {"this_property": ["Our DFT code, r²SCAN single point with density of states (8 atoms, 5×5×5 k-mesh, 1,452-point k-mesh for the density of states): 72 s on 16 vCPUs (Intel Xeon)."]}}